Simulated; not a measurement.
{"formula": "LiCa3SbO6", "space_group": "R-3c", "property": "Seebeck coefficient against doping and temperature", "of": {"carriers": "electrons"}, "method": {"name": "Boltzmann equation at a constant relaxation time, on HSE06's bands with spin–orbit coupling, as our own script fitted them to its levels and r²SCAN's", "program": "The DFT code and BoltzTraP2 26.3.1", "known_error": "In our only tests with gaps over 1 eV in r²SCAN, on three oxides and TiCoSb, whose gaps reach 2.2 eV, it fell short of all 14 measured coefficients, typically by a third."}, "notes": ["BoltzTraP2 interpolated the bands from 128 k-points that symmetry leaves distinct, and misses further points near the edges by about 4 meV.", "Each mass is that of one parabolic band with as many electrons and the same conductivity or Seebeck coefficient.", "The values without an axis are for grains of all orientations side by side.", "While one sign of carrier conducts, the coefficient depends on how the relaxation time changes with energy, and not on its length. The second set of values has scattering in proportion to the density of states, which in doped crystals missed measurements by more, nearly always falling short, and sometimes had the wrong sign.", "The highest power factor is sought among the dopings of 10¹⁷ to 10²¹ per cm³ that give the coefficient the carriers' own sign, and leave the Fermi level within 0.5 eV of the gap.", "Doping only moves the Fermi level in the static crystal's bands, which is crude at 10²¹ per cm³. Phonon drag and polarons are left out, and whether the crystal can be so doped or so heated isn't calculated.", "The remaining notes are on the crystal's structure and ground state.", "The gap in r²SCAN is typically 20 to 30% too narrow, by our tests."], "caution": "Some of these results are doubtful; see the notes after them.", "structure": {"cell": {"a": 9.387, "c": 10.824}, "sites": [["Li", "6a", 0, 0, 0.25], ["Ca", "18e", 0.3458, 0, 0.25], ["Sb", "6b", 0, 0, 0], ["O", "36f", 0.0332, 0.1864, 0.3945]], "relaxed_in": "r²SCAN", "starting_structure": "a calculated one from the Materials Cloud three-dimensional crystals database, as copied in the data set Massive Atomic Diversity"}, "values": {"net_doping_per_cm3": [1e+18, 1e+19, 1e+20, 1e+21], "seebeck_coefficient_microvolt_per_K": {"300 K": [-387, -198, -61, null], "600 K": [-477, -282, -112, null], "900 K": [-530, -334, -153, null]}, "seebeck_coefficient_with_scattering_by_density_of_states_microvolt_per_K": {"300 K": [-338, -156, -37, null], "600 K": [-428, -235, -75, null], "900 K": [-479, -283, -108, null]}, "seebeck_coefficient_by_axis_microvolt_per_K": {"a": {"300 K": [-387, -198, -60, null], "600 K": [-477, -282, -112, null], "900 K": [-530, -334, -152, null]}, "c": {"300 K": [-388, -198, -61, null], "600 K": [-478, -282, -113, null], "900 K": [-531, -335, -154, null]}}, "conductivity_over_relaxation_time_1e18_per_ohm_m_s": {"300 K": [0.063, 0.63, 5.9, null], "600 K": [0.061, 0.61, 5.8, null], "900 K": [0.059, 0.59, 5.7, null]}, "conductivity_over_relaxation_time_by_axis_1e18_per_ohm_m_s": {"a": {"300 K": [0.064, 0.63, 6.0, null], "600 K": [0.062, 0.61, 5.8, null], "900 K": [0.059, 0.59, 5.7, null]}, "c": {"300 K": [0.062, 0.62, 5.9, null], "600 K": [0.061, 0.6, 5.8, null], "900 K": [0.059, 0.58, 5.6, null]}}, "fermi_level_above_the_conduction_band_bottom_eV": {"300 K": [-0.05, 0.02, 0.17, null], "600 K": [-0.16, -0.03, 0.16, null], "900 K": [-0.29, -0.1, 0.13, null]}, "conductivity_mass_in_electron_masses": {"300 K": [0.45, 0.45, 0.47, null], "600 K": [0.46, 0.46, 0.48, null], "900 K": [0.48, 0.48, 0.5, null]}, "seebeck_mass_in_electron_masses": {"300 K": [0.44, 0.44, 0.44, null], "600 K": [0.44, 0.44, 0.45, null], "900 K": [0.44, 0.44, 0.45, null]}, "highest_power_factor_over_relaxation_time_1e10_W_per_m_K2_s": {"300 K": 2.7, "600 K": 7.5, "900 K": 13}, "doping_at_that_power_factor_per_cm3": {"300 K": 2e+19, "600 K": 7e+19, "900 K": 1e+20}, "seebeck_coefficient_at_that_power_factor_microvolt_per_K": {"300 K": -137, "600 K": -136, "900 K": -137}, "gap_of_these_bands_eV": 5.48}, "ground_state": {"method": "r²SCAN", "program": "dft", "energy_above_hull_meV_per_atom": 0, "magnetic_order": "none"}, "notes_on_the_results": {"notes": ["The bands are r²SCAN's, corrected by a fit to HSE06's own levels at 36 k-points. Near the edges the fit misses a point that is left out of it by about 2 meV, on average.", "The bands have a gap of 5.48 eV, against a gap of 4.47 eV in r²SCAN with spin–orbit coupling.", "Within 0.3 eV of their bottom, the conduction bands have minima at Γ (one valley).", "A null Seebeck coefficient at one doping is where the Fermi level would lie over 0.5 eV beyond the gap, which wasn't calculated."]}, "run_times": {"this_property": ["r²SCAN+SOC single point with band energies, 6 runs (22 atoms, 54 k-points): from 15 s (bands at 6 k-points) to 51 s (bands at 58 k-points) on 16 vCPUs (AMD EPYC), summing to 3.0 min.", "Gaussian-process model of a hybrid's correction to the bands, 3 runs: 1 to 2 s each on 4 vCPUs (AMD EPYC), summing to 4 s.", "HSE06+SOC single point with band energies, 5 runs (22 atoms, 3×3×3 k-mesh, bands at 6 k-points, light settings): 94 s to 1.8 min each on 32 vCPUs (AMD EPYC), summing to 8.2 min.", "BoltzTraP2, band interpolation and Boltzmann transport (22 atoms, 17 bands, 128 irreducible k-points): 6 s on 4 vCPUs (AMD EPYC).", "BoltzTraP2, band interpolation and search for valleys (22 atoms, 17 bands, 128 irreducible k-points): 3 s on 4 vCPUs (AMD EPYC).", "Together these used 5.2 vCPU-hours."]}}